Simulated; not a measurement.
{"formula": "CaTi4O9", "space_group": "P4/n", "property": "electric field gradients and quadrupole couplings", "method": {"name": "r²SCAN", "program": "dft", "known_error": "In our tests on 74 crystals, 83 quadrupole couplings of various elements lay typically 10% from the measured ones, and within 25% four times in five, though small ones can be far off."}, "notes": ["The gradients are for atoms at rest. Vzz is the tensor's principal value of largest size. A coupling is the size of eQVzz/h, for the isotope's tabulated quadrupole moment Q (Stone, IAEA, INDC(NDS)-0833, 2021). A site's number counts its element's sites in the structure's order.", "The remaining notes are on the crystal's structure and ground state.", "In a wide-gap oxide of Ti, V, Nb, Ta, Mo or W, the gap in r²SCAN is typically 0 to 15% below the measured edge of absorption, by our tests."], "caution": "The crystal's structure or ground state is in some doubt; see the notes after the results.", "values": {"sites": {"Ca": {"Vzz_1e21_V_per_m2": 3.68, "asymmetry": 0.0, "isotope": "43Ca", "quadrupole_coupling_size_MHz": 3.63, "highest_NQR_line_MHz": 0.778}, "Ti": {"Vzz_1e21_V_per_m2": -4.85, "asymmetry": 0.58, "Vzz_axis": "at 24° to its shortest bond (to O)", "isotope": "49Ti", "quadrupole_coupling_size_MHz": 29.0, "highest_NQR_line_MHz": 5.99}, "O1": {"Vzz_1e21_V_per_m2": -2.52, "asymmetry": 0.0, "isotope": "17O", "quadrupole_coupling_size_MHz": 1.56, "highest_NQR_line_MHz": 0.468}, "O2": {"Vzz_1e21_V_per_m2": 1.16, "asymmetry": 0.37, "isotope": "17O", "quadrupole_coupling_size_MHz": 0.718, "highest_NQR_line_MHz": 0.21}, "O3": {"Vzz_1e21_V_per_m2": -3.07, "asymmetry": 0.25, "isotope": "17O", "quadrupole_coupling_size_MHz": 1.9, "highest_NQR_line_MHz": 0.564}}}, "structure": {"origin_choice": 2, "cell": {"a": 8.44, "c": 4.784}, "sites": [["Ca", "2c", 0.25, 0.25, 0.3318], ["Ti", "8g", 0.0384, 0.657, 0.1445], ["O", "2a", 0.25, 0.75, 0], ["O", "8g", -0.0028, 0.3235, 0.515], ["O", "8g", 0.0434, 0.1452, 0.0067]], "relaxed_in": "r²SCAN", "starting_structure": "a calculated one from the Materials Project"}, "ground_state": {"method": "r²SCAN", "program": "dft", "energy_above_hull_meV_per_atom": 114, "magnetic_order": "none"}, "notes_on_the_results": {"notes": ["The remaining notes are on the crystal's structure and ground state.", "Another structure of this formula, one built by analogy in space group Pmmn, lies 83 meV per atom below the crystal."]}, "run_times": {"this_property": ["r²SCAN single point with electric field gradients (28 atoms, 128 k-points): 10 s on 16 vCPUs (AMD EPYC)."]}}